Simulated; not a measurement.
{"formula": "Ag2Al2Te3S", "space_group": "C2", "property": "point defect", "of": {"defect": "Cr on Al's site"}, "method": {"name": "HSE06 supercell at one k-point, with the atoms held where r²SCAN+rVV10 left them after a search in PBEsol, and corrected for its size", "program": "VASP 6.6.1, with our DFT code for the band gap and the permittivities, and pydefect 0.10.1 for the correction", "known_error": "Twelve levels of V to Ni in five semiconductors, none an oxide or halide, lay 0.2 eV too near the valence band on average and up to 0.75."}, "notes": ["Charges from +3 to −3 were calculated, in a supercell of 48 atoms whose images lie 11.5 Å apart. There, at one mean-value k-point, away from Γ, VASP relaxed 41 defect structures with PBEsol, and then, with r²SCAN+rVV10, the best at each charge that the defect held. A relaxation stops, often at its first step in the second functional, once it is predicted to gain under 4 meV more in the first or 8 meV in the second, and that gain is counted. One that runs out of steps may have up to 50 meV left. The size correction (after Kumagai and Oba) uses a static permittivity of 8.9 to 9.5 by axis.", "Only the nearest neighbours are listed, so longer bonds may be left out.", "The remaining notes are on the crystal's structure and ground state.", "r²SCAN+rVV10 puts Cu's and Ag's filled d levels too high, so such a compound's gap is typically 0.6 to 1.1 eV too narrow, and can close."], "caution": "Some of these results are doubtful; see the notes after them.", "values": {"host_band_gap_eV": 2.15, "stable_charges": [1, 0, -1, -2], "transition_levels": [{"charges": "+1/0", "above_valence_band_eV": 0.04, "below_conduction_band_eV": 2.11}, {"charges": "0/-1", "above_valence_band_eV": 0.85, "below_conduction_band_eV": 1.3}, {"charges": "-1/-2", "above_valence_band_eV": 2.11, "below_conduction_band_eV": 0.04}]}, "structure": {"cell": {"a": 12.931, "b": 6.252, "c": 6.12, "beta": 116.75}, "sites": [["Ag", "4c", 0.1121, 0, 0.8313], ["Al", "4c", 0.1183, 0.4647, 0.3849], ["Te", "2a", 0, 0.7032, 0], ["Te", "4c", 0.2476, 0.2207, 0.2635], ["S", "2b", 0, 0.2751, 0.5]], "relaxed_in": "r²SCAN+rVV10", "starting_structure": "a calculated one, made by putting other elements into a structure from the Materials Project or the Crystallography Open Database and relaxing it with the learned potential PET-OMat"}, "ground_state": {"method": "r²SCAN+rVV10", "program": "our DFT code", "energy_above_hull_meV_per_atom": 37, "magnetic_order": "none"}, "notes_on_the_results": {"notes": ["VASP then ran HSE06 on six of the defect's structures and on the perfect cell, with the atoms held. Those are the states that were stable in r²SCAN or might become so, with any other spin that lay lowest in PBEsol but that neither of the two could hold, and the hybrid hasn't tested any other charge. The valence-band top is the perfect cell's highest level, moved by r²SCAN's step from its k-point to the true top, and the gap of 2.2 eV is HSE06's by our DFT code. These values leave out spin–orbit coupling, which narrows the ground state's gap by 0.09 eV.", "As the Fermi level rises through the gap, the defect's charge goes from +1 to 0, then −1, then −2. (+1/0) lies 0.04 eV above the valence-band top and 2.11 eV below the conduction-band bottom. (0/−1) lies 0.85 eV above the valence-band top and 1.30 eV below the conduction-band bottom. (−1/−2) lies 2.11 eV above the valence-band top and 0.04 eV below the conduction-band bottom.", "Counting from the valence-band top, the study from r²SCAN+rVV10's energies, in the same gap, has (+1/0) at 0.41 eV; (0/−1) at 1.20 eV; (−1/−2) at 2.06 eV.", "At a charge of +1, with two unpaired electrons and 72% of the atoms' spin on one Cr, it has 1 S at 2.26 Å and 3 Te at 2.62 Å, where Al had 1 S at 2.28 Å and 3 Te at 2.61 Å. At a charge of 0, with three unpaired electrons and 85% of the atoms' spin on one Cr, it has 1 S at 2.32 Å and 3 Te at 2.66 Å, where Al had 1 S at 2.28 Å and 3 Te at 2.61 Å. At a charge of −1, with four unpaired electrons and 95% of the atoms' spin on one Cr, it has 1 S at 2.34 Å and 3 Te at 2.69 to 2.76 Å, where Al had 1 S at 2.28 Å and 3 Te at 2.61 Å, and lies 0.3 Å off the site. At a charge of −2, with five unpaired electrons and 95% of the atoms' spin on one Cr, it has 1 S at 2.38 Å and 3 Te at 2.75 Å, where Al had 1 S at 2.28 Å and 3 Te at 2.61 Å, and lies 0.3 Å off the site.", "In HSE06 some of the charge is in a band at a charge of +3, so that state is left out.", "Where Cr has a partly filled d or f shell, its levels are less sure, since its structures and spins come from semilocal functionals, and a hybrid too can misplace such a shell. That near the conduction-band bottom, and at so high a charge, (−1/−2) may not lie in the gap at all, given the error of the correction for the cell's size.", "The level (+1/0) lies so near the valence-band top that the charge +1 may not be stable."]}, "run_times": {"this_property": ["Our DFT code, r²SCAN single point, 2 runs (8 atoms): 8 s (48 k-points) and 11 s (180 k-points) on 4 vCPUs.", "Our DFT code, r²SCAN single point with band energies, 3 runs (8 atoms): from 8 s (48 k-points, bands at 5 k-points) to 20 s (48 k-points, bands at 106 k-points) on 4 vCPUs, summing to 36 s.", "Our DFT code, HSE06 single point with band energies (8 atoms, 50 k-points, bands at 4 k-points): 2.2 min on 16 vCPUs (AMD EPYC).", "Our DFT code, r²SCAN DFPT Γ-point phonons, permittivity and Born charges with their ground state (8 atoms, 72 k-points, further k-points of its own for the field's response): 76 s on 16 vCPUs (Intel Xeon).", "pydefect, finite-size charge corrections, 48 runs: 2 to 3 s each on 4 vCPUs, summing to 1.7 min.", "Its runs, timed or not, include those on the perfect crystal, and the semilocal search for the defect's structures."]}}